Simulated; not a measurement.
{"formula": "Sc2Pd5Au5", "space_group": "C2/m", "property": "optical response and colour of a metal", "method": {"name": "r²SCAN", "program": "dft", "known_error": "In our tests on 21 metals, its reflectance near 633 nm missed the measured one by 4 percentage points in the median, but by 19 to 28 in copper, TiN and AuAl₂, and in an earlier test by 38 in VN."}, "notes": ["The spectrum is that of independent particles, without local fields or spin–orbit coupling. The free electrons' damping isn't calculated, but taken as 0.1 eV. The transitions between bands are smeared by 0.1 eV, and their lifetimes, which would smooth peaks and dips, are left out.", "A reflectance is a flat surface's at normal incidence, and the colour is that of its mirror reflection in daylight. They and ε are means over polarisations. The film is free-standing and has that mean ε, and the sunlight is AM1.5G. The sphere is far smaller than the wavelength, and a value for a range is a mean over photon energy.", "r²SCAN puts the filled d bands of Au too high, so any transitions from them begin too low, in a true metal by some tenths of an eV.", "The lowest plasmon is taken as the first energy at which ε₁ rises through zero with an ε₂ under 2, or under 5 if that zero is sharp."], "structure": {"cell": {"a": 12.283, "b": 3.95, "c": 9.12, "beta": 116.3}, "sites": [["Sc", "4i", 0.4174, 0, 0.7444], ["Pd", "2a", 0, 0, 0], ["Pd", "4i", 0.0773, 0, 0.7478], ["Pd", "4i", 0.165, 0, 0.4992], ["Au", "2d", 0, 0.5, 0.5], ["Au", "4i", 0.2475, 0, 0.2535], ["Au", "4i", 0.336, 0, 0.003]], "relaxed_in": "r²SCAN", "starting_structure": "a calculated one from the Alexandria database"}, "values": {"unscreened_plasma_energy_of_free_electrons_eV": 4.17, "least_unscreened_plasma_energy_over_polarisations_eV": 3.54, "polarisation_of_plasmon_and_onset": "in the direction in which the crystal conducts best", "lowest_plasmon_eV": null, "interband_onset_eV": null, "reflectance_percent": {"450 nm": 56, "550 nm": 54, "633 nm": 55, "650 nm": 55}, "permittivity_at_633_nm": {"ε1": 2.1, "ε2": 23}, "interband_ε2": {"0.5 eV": 62, "0.75 eV": 35, "1 eV": 28, "1.25 eV": 24, "1.5 eV": 24, "2 eV": 23, "3 eV": 16, "5 eV": 6.0}, "colour_CIELAB": {"L*": 79, "a*": 1, "b*": -1, "C*": 1}, "sunlight_absorbed_by_an_opaque_piece_percent": 41, "daylight_through_a_10_nm_film_percent": 20, "width_of_hyperbolic_range_eV": 0.0, "absorption_of_a_small_sphere_in_water_um2_per_um3": {"400 to 700 nm": 13, "700 to 1350 nm": 5.4}, "mean_interband_ε2_from_800_to_2500_nm": 32}, "ground_state": {"method": "r²SCAN", "program": "dft", "energy_above_hull_meV_per_atom": 12, "magnetic_order": "none"}, "notes_on_the_results": {"notes": ["The free electrons' plasma energy is 4.17 eV (4.5 at 47° from c, 4.4 along b and 3.5 at 21° from a). The plasmon is given for light polarised in the direction in which the crystal conducts best. That polarisation's ε₁ first rises through zero at 1.88 eV, but with an ε₂ of 17 that is too damped to count as a plasmon. That polarisation has no plasmon up to 24 eV.", "For light polarised in the direction in which the crystal conducts best, the ε₂ of the transitions between bands is already over 1 at 0.3 eV, the lowest energy that is looked at, so no onset is given.", "At 633 nm, depending on the polarisation, the reflectance runs from 50 to 58%, a contrast of 8 points.", "The absorption of a small sphere of it in water has no strong, clear peak between 0.5 and 5 eV, but rises to 88 μm² per μm³ by 5 eV. The sphere's plasmon needs ε₁ near −3.5 and a small ε₂.", "From 0.65 eV to 1.88 eV, ε₁ is negative for one polarisation and positive for another, and that is the widest of several such stretches. But to count as hyperbolic it has to be larger in size than ε₂ in both, and no such range is 0.05 eV wide. Within that stretch it comes nearest at 1.36 eV, where ε is −6.4 + 20i at 37° from c and 7.6 + 24i along b."]}, "run_times": {"this_property": ["r²SCAN single point with independent-particle optics (12 atoms, 300 k-points, 200 bands, k·p interpolation between the k-points): 83 s on 16 vCPUs (AMD EPYC)."]}}